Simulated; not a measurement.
{"formula": "Nd2Ti3O8Cl2", "space_group": "Pbcn", "property": "electric field gradients and quadrupole couplings", "method": {"name": "r²SCAN", "program": "our DFT code", "known_error": "In our tests on 74 crystals, 83 quadrupole couplings of various elements lay typically 10% from the measured ones, and within 25% four times in five, though small ones can be far off."}, "notes": ["The gradients are for atoms at rest. Vzz is the tensor's principal value of largest size. A coupling is the size of eQVzz/h, for the isotope's tabulated quadrupole moment Q (Stone, IAEA, INDC(NDS)-0833, 2021). A site's number counts its element's sites in the structure's order.", "Any hyperfine field from the 4f moments of Nd is left out.", "The remaining notes are on the crystal's structure and ground state.", "Nd is calculated as trivalent, with its 4f electrons held in the core, so their moment and levels are left out. Its PAW file is pslibrary's, regenerated with an added f projector that was set by agreement with VASP.", "The gap in r²SCAN is usually too narrow, but the 4f levels that are left out, above all Pr's and Tb's, can really lie inside a wide gap, and make the real one narrower still."], "caution": "Some of these results are doubtful; see the notes after them.", "structure": {"cell": {"a": 14.837, "b": 11.582, "c": 5.028}, "sites": [["Nd", "8d", 0.1627, 0.1369, 0.0225], ["Ti", "4c", 0, 0.592, 0.25], ["Ti", "8d", 0.1623, 0.4227, 0.1291], ["O", "8d", 0.0765, 0.455, 0.4379], ["O", "8d", 0.0812, 0.3177, 0.9261], ["O", "8d", 0.2205, 0.2986, 0.2508], ["O", "8d", 0.2368, 0.4689, 0.8284], ["Cl", "8d", 0.0766, 0.1031, 0.5178]], "relaxed_in": "r²SCAN", "starting_structure": "a calculated one from the Materials Project"}, "values": {"sites": {"Nd": {"Vzz_1e21_V_per_m2": null}, "Ti1": {"Vzz_1e21_V_per_m2": -5.47, "asymmetry": 0.08, "isotope": "49Ti", "quadrupole_coupling_size_MHz": 32.6, "highest_NQR_line_MHz": 6.99}, "Ti2": {"Vzz_1e21_V_per_m2": 2.95, "asymmetry": 0.81, "isotope": "49Ti", "quadrupole_coupling_size_MHz": 17.6, "highest_NQR_line_MHz": 3.52}, "O1": {"Vzz_1e21_V_per_m2": 2.96, "asymmetry": 0.18, "isotope": "17O", "quadrupole_coupling_size_MHz": 1.83, "highest_NQR_line_MHz": 0.545}, "O2": {"Vzz_1e21_V_per_m2": -0.43, "asymmetry": 0.29, "isotope": "17O", "quadrupole_coupling_size_MHz": 0.266, "highest_NQR_line_MHz": 0.078}, "O3": {"Vzz_1e21_V_per_m2": -1.38, "asymmetry": 0.7, "isotope": "17O", "quadrupole_coupling_size_MHz": 0.854, "highest_NQR_line_MHz": 0.237}, "O4": {"Vzz_1e21_V_per_m2": 1.32, "asymmetry": 0.56, "isotope": "17O", "quadrupole_coupling_size_MHz": 0.818, "highest_NQR_line_MHz": 0.233}, "Cl": {"Vzz_1e21_V_per_m2": -3.85, "asymmetry": 0.94, "Vzz_axis": "at 59° to its shortest bond (to Nd)", "isotope": "35Cl", "quadrupole_coupling_size_MHz": 7.61, "highest_NQR_line_MHz": 4.33}}}, "ground_state": {"method": "r²SCAN", "program": "our DFT code", "energy_above_hull_meV_per_atom": 0, "magnetic_order_without_4f_moments": "none"}, "notes_on_the_results": {"notes": ["In 10²¹ V/m², Vzz comes out as +5.81 (asymmetry 0.79) at Nd. That isn't given as a value, since the 4f electrons are frozen as a round shell, which leaves out their own gradient.", "By Löwdin's projections, Cl's p orbital along the axis of Vzz holds 1.86 electrons, and the two across it 1.81 each on average. These counts move charge from anions to cations, so they compare only between sites with like neighbours, and to about 0.03 electron. In our tests an imbalance of under 0.2 electron followed the gradient poorly.", "Where the asymmetry is near 1, Vzz's sign and axis say little."]}, "run_times": {"this_property": ["Our DFT code, r²SCAN single point with electric field gradients (60 atoms, 60 k-points): 40 s on 16 vCPUs (AMD EPYC).", "Our DFT code, r²SCAN single point (60 atoms, 60 k-points): 68 s on 16 vCPUs (AMD EPYC).", "Together these used 29 vCPU-minutes."]}}